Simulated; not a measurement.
{"formula": "PdPt4", "space_group": "Immm", "property": "magnetic moments under pressure", "method": {"name": "r²SCAN, from cells of slightly less and more volume with the shape and atoms relaxed, at 0 K", "program": "dft", "known_error": "In our tests of r²SCAN on three strongly magnetic metals, the net moment's fall with pressure was within 12% of the measured one in two of them, but three times too small in YFe₂, and in 29 crystals whose d ln m/d ln V was 1 or more, another meta-GGA found no magnetic order in half, and typically differed by a factor of two in the rest."}, "notes": ["The values leave out spin–orbit coupling."], "caution": "Some of these results are doubtful; see the notes after them.", "structure": {"cell": {"a": 2.776, "b": 3.945, "c": 13.893}, "sites": [["Pd", "2a", 0, 0, 0], ["Pt", "4i", 0, 0, 0.2002], ["Pt", "4i", 0, 0, 0.4007]], "relaxed_in": "r²SCAN", "starting_structure": "a calculated one from the Alexandria database"}, "values": {"log_moment_slope_with_log_volume": 9.21, "hydrostatic_bulk_modulus_GPa": 247}, "ground_state": {"method": "r²SCAN", "program": "dft", "energy_above_hull_meV_per_atom": 6, "magnetic_order": "ferromagnetic", "kind_of_order_is_decided_in_this_method": false}, "notes_on_the_results": {"notes": ["With 2% less and more volume (steps of 0.02 in ln V), and the shape and atoms relaxed, in the same magnetic order, the pressure changes by +5.21 and −4.66 GPa, which is a bulk modulus of 247 GPa. Each 1% of volume changes a by 0.31%, b by 0.37% and c by 0.32%.", "The integral of the spin density's size, which is 0.29 μB per atom, changes by −19.95% when squeezed and by +16.90% when stretched, so d ln m/d ln V is 9.21. The net moment changes by −0.265 and +0.223 μB per formula unit.", "Its elastic constants didn't settle whether the structure is mechanically stable, and these results are for it with its symmetry kept.", "The remaining notes are on the crystal's structure and ground state.", "The magnetic order is undecided, since the lowest states are too close to rank with confidence. DFT often gives a metal weak moments that the real one lacks, so this one's may not be real.", "The ground state leaves out spin–orbit coupling, which is strong on Pt, and can change or remove the moments, and with them the order and any gap."]}, "run_times": {"this_property": ["r²SCAN relaxation in a fixed cell, 8 runs (5 atoms, 1,200 k-points, spin-polarised): from 11 s (1 step) to 24 s (3 steps) on 16 vCPUs (AMD EPYC), summing to 2.3 min."]}}